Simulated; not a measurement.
{"formula": "La2InGe2", "space_group": "P4/mbm", "property": "plasma frequency and Fermi velocity", "method": {"name": "r²SCAN", "program": "The DFT code and BoltzTraP2 26.3.1", "known_error": "In our tests on 28 metals, its plasma frequencies missed the measured ones by 13% in the median and were mostly too high, most of all in the magnets Fe and FeSn, at 1.7 and 2.6 times the measured."}, "notes": ["BoltzTraP2 interpolated the bands from 90 irreducible k-points. The sums over the Fermi surface are at 300 K, without spin–orbit coupling. The plasma frequency is Drude's, unscreened. All electrons are taken to have one mean free path λ, which isn't calculated. Correlations that make electrons heavier are left out."], "caution": "The crystal's structure or ground state is in some doubt; see the notes after the results.", "structure": {"cell": {"a": 7.729, "c": 4.446}, "sites": [["La", "4g", 0.1809, 0.6809, 0], ["In", "2b", 0, 0, 0.5], ["Ge", "4h", 0.3848, 0.8848, 0.5]], "relaxed_in": "r²SCAN", "starting_structure": "a calculated one from the Materials Project"}, "values": {"plasma_frequency_eV": 3.07, "rms_fermi_velocity_1e5_m_per_s": 4.54, "resistivity_times_mean_free_path_1e-16_ohm_m2": 24.6, "lowest_plasma_frequency_eV": 2.53, "highest_plasma_frequency_eV": 3.94, "resistivity_times_mean_free_path_along_best_axis_1e-16_ohm_m2": 14.5, "resistivity_times_mean_free_path_along_worst_axis_1e-16_ohm_m2": 37.7}, "ground_state": {"method": "r²SCAN", "program": "dft", "energy_above_hull_meV_per_atom": 0, "magnetic_order": "none"}, "notes_on_the_results": {"notes": ["The plasma frequency is 2.53 eV in the ab plane and 3.94 along c, with a root mean square of 3.07.", "The resistivity times λ is 37.7 × 10⁻¹⁶ Ω m² in the ab plane and 14.5 along c, with a harmonic mean of 24.6.", "The remaining notes are on the crystal's structure and ground state.", "Learned potentials relaxed some other structures of this formula and put them higher, and DFT didn't calculate them, so one may still be lower."]}, "run_times": {"this_property": ["r²SCAN single point with band energies (10 atoms, 160 k-points, bands at 40 k-points): 17 s on 4 vCPUs (AMD EPYC).", "r²SCAN single point with band energies, 2 runs (10 atoms, 160 k-points): 11 s (bands at 90 k-points) and 37 s (bands at 320 k-points) on 16 vCPUs (AMD EPYC).", "BoltzTraP2, band interpolation and Boltzmann transport, 2 runs (10 atoms, 5 bands): 3 s (40 irreducible k-points) and 3 s (90 irreducible k-points) on 4 vCPUs (AMD EPYC).", "Together these used 14 vCPU-minutes."]}}